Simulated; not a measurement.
{"material": "Al0.67Sc0.33N with Mg on 8.33% of the cation sites and Hf on 8.33% of the cation sites, stress-free", "wanted": "its permittivity, stiffness and piezoelectric constants", "series": ["Wurtzites with 4 Mg on cation sites and 4 Hf on cation sites, in a cell of 48 formula units, stress-free: the host changes", "Al0.67Sc0.33N with 4 Mg on cation sites and 4 X on cation sites, in a cell of 48 formula units, stress-free: the element X changes", "Al0.67Sc0.33N with n Mg on cation sites and n Hf on cation sites, in a cell of 48 formula units, stress-free: the number n changes", "Al0.67Sc0.33N with 4 X on cation sites and 4 Hf on cation sites, in a cell of 48 formula units, stress-free: the element X changes"], "method": "Plane-wave PAW DFT in our DFT code, at 0 K, in a neutral periodic cell of 48 formula units, Al24Sc16Hf4Mg4N48, with a smooth cutoff centred at 570 eV (510 in HSE06). Structures were searched with the learned potential PET-MAD, and relaxed on the forces of r²SCAN+rVV10. The cations are in one fixed quasi-random arrangement. The cell's a and c are relaxed, and it keeps its hexagonal shape. Values in r²SCAN, PBEsol, LDA and HSE06 are each relaxed again in that functional, on its own lattice. Gaps are between the last filled and the first empty level on four k-points that include Γ, after a search for lower electronic states. Optical permittivities and Born charges are by perturbation theory, on k-points that our DFT code refines. The ions' harmonic response, the stiffness and the Berry phases are by finite differences on the k-point (¼, ¼, ¼), and in HSE06 on those four points.", "definitions": "Permittivities are relative and at fixed strain, stiffnesses are at fixed field, and piezoelectric constants are the proper ones. All are those of one domain, with no part from moving walls, hopping defects or a change of phase. Axis 3 is c, from a cation to the anion that it bonds along c, and the tensors are averaged about it. d33f = e33/C33 and e31f = e31 − e33·C13/C33 are a clamped film's, kt² = e33²/(e33² + ε₀·ε33·C33), and the sound speed is the longitudinal one at open circuit. The effective polar frequency is that at which one vibration with all the Born charges' strength would give the ions' part of the permittivity. The shifts are means along axis 3, for a field or a strain along it, and linearity is tested only there. Coordinations are Hoppe's effective ones.", "known_errors": ["Mean errors of r²SCAN+rVV10 against measurements at room temperature, with marks that were set beforehand: undoped wurtzites' stiffness, 5% on 15 values (mark 10%); undoped wurtzites' piezoelectric constants, 17% on 6 values (mark 20%); undoped wurtzites' static permittivity, 8% on 5 values (mark 15%); AlScN's stiffness, 5% on 14 values (mark 10%) and 8% on 6 changes with doping (mark 50%); AlScN's piezoelectric constants e, 10% on 11 values (mark 20%) and 22% on 2 changes with doping (mark 50%); AlScN's piezoelectric constants d, 13% on 7 values (mark 30%); d33 in wurtzite alloys other than AlScN, 57% on 4 values (mark 30%), which misses; their gain in d33, 37% on 6 changes with doping (mark 50%); AlN alloys' coupling, 36% on 7 values (mark 30%) and 65% on 2 changes with doping (mark 50%), which misses; AlN alloys' sound speed, 6% on 5 values (mark 7%) and 20% on 3 changes with doping (mark 50%); AlN alloys' static permittivity, 19% on 8 values (mark 20%); wurtzites' optical permittivity, 12% on 11 values (mark 10%) and 37% on 5 changes with doping (mark 50%), which misses.", "For AlN and its alloys alone, the sizes were off by these amounts: static permittivity −35 to +15% (9 values); constants e −13 to +24% (14 values); constants d −22 to +28% (9 values); coupling −4 to +94% (7 values); stiffness −16 to +14% (19 values); optical permittivity −6 to −3% (3 values).", "Most alloys' measured values are films' or resonators', and laboratories differ by up to about half, so that error may not all be the method's. Strained films, GaN's piezoelectric constants and hosts other than AlN, GaN and ZnO weren't checked against measurements.", "Against denser k-meshes, in three alloys, the semilocal permittivities, stiffnesses and e33 moved by 0.2% at most, and the shears' e by under 2%.", "In 8 polar cells VASP, along our DFT code's patterns of shifts, differed on average by 12.6% in the ions' part of ε33, 1.2% in e33 and 0.3% in C33.", "In 12 nitride alloys, the standard deviation between two or three quasi-random arrangements was 0 to 8% in e33, 1 to 12% in d33f and 0 to 5% in ε33."], "phases": {"wurtzite": {"static_permittivity_33": {"r²SCAN+rVV10": 15.83, "r²SCAN": 15.43, "HSE06": 15.6}, "static_permittivity_11": {"r²SCAN+rVV10": 9.8, "r²SCAN": 9.84, "HSE06": 9.6}, "optical_permittivity_33": {"r²SCAN+rVV10": 5.57, "r²SCAN": 5.52, "HSE06": 5.24}, "optical_permittivity_11": {"r²SCAN+rVV10": 5.21, "r²SCAN": 5.18, "HSE06": 4.93}, "e33_C_per_m2": {"r²SCAN+rVV10": 3.44, "r²SCAN": 3.21, "HSE06": 3.41}, "e31_C_per_m2": {"r²SCAN+rVV10": -0.82, "r²SCAN": -0.76, "HSE06": -0.79}, "e15_C_per_m2": {"r²SCAN+rVV10": -0.18, "r²SCAN": -0.17, "HSE06": -0.17}, "d33_pm_per_V": {"r²SCAN+rVV10": 72.6, "r²SCAN": 55.2, "HSE06": 69.7}, "d31_pm_per_V": {"r²SCAN+rVV10": -24.5, "r²SCAN": -18.8, "HSE06": -23.4}, "d15_pm_per_V": {"r²SCAN+rVV10": -1.6, "r²SCAN": -1.7, "HSE06": -1.6}, "d33f_pm_per_V": {"r²SCAN+rVV10": 24.58, "r²SCAN": 21.55, "HSE06": 24.32}, "e31f_C_per_m2": {"r²SCAN+rVV10": -4.19, "r²SCAN": -3.64, "HSE06": -4.09}, "thickness_coupling_kt2_percent": {"r²SCAN+rVV10": 37.6, "r²SCAN": 33.6, "HSE06": 37.5}, "C33_GPa": {"r²SCAN+rVV10": 140, "r²SCAN": 149, "HSE06": 140}, "C11_GPa": {"r²SCAN+rVV10": 284, "r²SCAN": 282, "HSE06": 286}, "C12_GPa": {"r²SCAN+rVV10": 155, "r²SCAN": 149, "HSE06": 152}, "C13_GPa": {"r²SCAN+rVV10": 137, "r²SCAN": 133, "HSE06": 136}, "C44_GPa": {"r²SCAN+rVV10": 107, "r²SCAN": 104, "HSE06": 108}, "sound_speed_along_c_km_per_s": {"r²SCAN+rVV10": 7.39, "r²SCAN": 7.41, "HSE06": 7.4}, "gap_eV": {"r²SCAN+rVV10": 2.71, "r²SCAN": 2.74, "HSE06": 3.58}, "lattice_constants_A": {"r²SCAN+rVV10": [3.354, 4.918], "r²SCAN": [3.352, 4.958], "HSE06": [3.355, 4.926]}, "no_value": {"PBEsol": "It flattened into the non-polar layered structure. It ended with a mean buckling of 0.1 Å, 16 columns flat, and its atoms 0.12 Å rms sideways from their sites.", "LDA": "It flattened into the non-polar layered structure. It ended with a mean buckling of 0.08 Å, 16 columns flat, and its atoms 0.12 Å rms sideways from their sites."}, "what_explains_them_in_r²SCAN+rVV10": {"c_over_a": 1.466, "mean_u": 0.4092, "least_and_most_buckling_of_a_column_A": [0.28, 0.59], "volume_per_cation_site_A3": 23.96, "density_g_per_cm3": 4.116, "by_element": {"Al": {"coordination": 3.9, "bond_A": 1.909, "bader_charge_e": 2.49, "born_charge_11_33_e": [2.68, 2.79], "shift_against_N_pm_per_MV_per_cm": 0.35, "shift_against_N_pm_per_percent_of_strain": 1.53}, "Sc": {"coordination": 4.0, "bond_A": 2.088, "bader_charge_e": 1.88, "born_charge_11_33_e": [3.0, 3.31], "shift_against_N_pm_per_MV_per_cm": 0.54, "shift_against_N_pm_per_percent_of_strain": 2.37}, "Hf": {"coordination": 4.1, "bond_A": 2.059, "bader_charge_e": 2.33, "born_charge_11_33_e": [3.61, 4.34], "shift_against_N_pm_per_MV_per_cm": 0.51, "shift_against_N_pm_per_percent_of_strain": 1.97}, "Mg": {"coordination": 3.9, "bond_A": 2.081, "bader_charge_e": 1.7, "born_charge_11_33_e": [1.88, 2.08], "shift_against_N_pm_per_MV_per_cm": 0.42, "shift_against_N_pm_per_percent_of_strain": 1.68}, "N": {"coordination": 3.8, "bond_A": 1.977, "bader_charge_e": -2.21, "born_charge_11_33_e": [-2.8, -3.03]}}, "largest_shear_stress_that_the_held_shape_leaves_GPa": 0.3, "effective_polar_frequency_11_33_per_cm": [595, 429], "ions'_part_of_the_permittivity_33": {"linear": 10.26, "between fields of ±1 MV/cm": 10.25}, "with_the_ions_clamped": {"e33_C_per_m2": -0.41, "C33_GPa": 332}, "ions'_part_of_e33_C_per_m2": {"linear": 3.86, "between strains of ±0.5%": 3.86}}}}, "changes": {"from": "AlN with Sc on 33.3% of the cation sites, stress-free", "the wurtzite phase's static permittivity along c": {"r²SCAN+rVV10": 2.9, "r²SCAN": 2.54, "HSE06": 2.82, "methods_agree_on_the_sign": "yes"}, "the wurtzite phase's e33, in C/m²": {"r²SCAN+rVV10": 0.92, "r²SCAN": 0.8, "HSE06": 0.88, "methods_agree_on_the_sign": "yes"}, "the wurtzite phase's d33 with its plane clamped, in pm/V": {"r²SCAN+rVV10": 12.52, "r²SCAN": 10.23, "HSE06": 12.15, "methods_agree_on_the_sign": "yes"}, "the wurtzite phase's thickness coupling kt², in %": {"r²SCAN+rVV10": 16.6, "r²SCAN": 14.3, "HSE06": 16.1, "methods_agree_on_the_sign": "yes"}, "the wurtzite phase's C33, in GPa": {"r²SCAN+rVV10": -69, "r²SCAN": -64, "HSE06": -68, "methods_agree_on_the_sign": "yes"}}, "r²SCAN+rVV10_structure_of_the_wurtzite_phase": {"cell_A": [[10.062, 0.0, 0.0], [0.0, 11.619, 0.0], [0.0, 0.0, 9.836]], "fractional_positions": {"Al": "0.0003 0.0070 0.0051; 0.1650 0.2397 0.0144; 0.9895 0.1552 0.2499; 0.9911 0.0023 0.5040; 0.9948 0.1572 0.7587; 0.1585 0.9284 0.2570; 0.9946 0.5027 0.5032; 0.9999 0.6791 0.7477; 0.1602 0.9230 0.7531; 0.3425 0.1653 0.2587; 0.5077 0.4064 0.2635; 0.5156 0.2476 0.5040; 0.3445 0.4981 0.0173; 0.5009 0.7506 0.0042; 0.5096 0.9197 0.2569; 0.5034 0.7529 0.5011; 0.5013 0.9179 0.7531; 0.8355 0.2418 0.0045; 0.6677 0.1613 0.2572; 0.8271 0.2395 0.5027; 0.6726 0.1560 0.7539; 0.8342 0.9231 0.2601; 0.6688 0.4980 0.4969; 0.8392 0.9253 0.7516", "Sc": "0.1626 0.4140 0.2341; 0.9927 0.5013 0.9959; 0.1624 0.7587 0.9998; 0.1577 0.7584 0.4903; 0.3311 0.9989 0.0039; 0.5018 0.2520 0.9979; 0.3403 0.9943 0.4858; 0.3337 0.1603 0.7391; 0.5001 0.4125 0.7400; 0.3372 0.6774 0.2402; 0.3357 0.5017 0.4782; 0.3314 0.6734 0.7477; 0.6694 0.9991 0.9906; 0.8300 0.4064 0.2553; 0.8336 0.7607 0.9950; 0.6669 0.6692 0.2538", "Hf": "0.1567 0.2440 0.4818; 0.1674 0.4128 0.7570; 0.8336 0.4042 0.7384; 0.6698 0.6744 0.7383", "Mg": "0.9941 0.6735 0.2564; 0.6719 0.9992 0.5021; 0.6604 0.4982 0.0037; 0.8351 0.7571 0.4954", "N": "0.9983 0.0020 0.1961; 0.1647 0.2305 0.2156; 0.9811 0.1613 0.4427; 0.1485 0.4163 0.4550; 0.0012 0.0043 0.6977; 0.1464 0.2442 0.6934; 0.0027 0.1699 0.9520; 0.1789 0.4076 0.9726; 0.9922 0.5007 0.2003; 0.1654 0.7706 0.2137; 0.9983 0.6550 0.4672; 0.1514 0.9364 0.4475; 0.0018 0.5089 0.7110; 0.1574 0.7626 0.7129; 0.9996 0.6684 0.9406; 0.1535 0.9311 0.9452; 0.3374 0.0041 0.2238; 0.5018 0.2462 0.2121; 0.3473 0.1782 0.4585; 0.5145 0.4078 0.4619; 0.3329 0.9873 0.7057; 0.5173 0.2374 0.7001; 0.3212 0.1716 0.9506; 0.4875 0.4206 0.9468; 0.3487 0.4909 0.2181; 0.5045 0.7671 0.1939; 0.3423 0.6768 0.4587; 0.5084 0.9043 0.4453; 0.3260 0.4990 0.6925; 0.5009 0.7634 0.6947; 0.3407 0.6589 0.9716; 0.4945 0.9040 0.9439; 0.6666 0.0034 0.2073; 0.8324 0.2319 0.1958; 0.6689 0.1751 0.4470; 0.8358 0.4098 0.4785; 0.6670 0.9963 0.7206; 0.8352 0.2283 0.6957; 0.6789 0.1722 0.9440; 0.8304 0.3984 0.9459; 0.6579 0.4903 0.2165; 0.8287 0.7674 0.2052; 0.6568 0.6593 0.4721; 0.8448 0.9254 0.4482; 0.6720 0.4996 0.6951; 0.8422 0.7635 0.7170; 0.6555 0.6717 0.9478; 0.8505 0.9321 0.9426"}}, "run_times": ["one phase's search with PET-MAD, and its r²SCAN+rVV10 relaxations in our DFT code, 2 runs (96 atoms): 176 to 290 s each on 8 vCPUs (AMD EPYC).", "r²SCAN+rVV10 relaxations and responses to fields and strains, for 1 phase, in our DFT code (96 atoms): 1,120 s on 16 vCPUs (AMD EPYC).", "the phases relaxed again in r²SCAN, in our DFT code, with steps from PET-MAD (96 atoms): 94 s on 8 vCPUs (AMD EPYC).", "r²SCAN relaxations and responses to fields and strains, for 1 phase, in our DFT code (96 atoms): 535 s on 16 vCPUs (AMD EPYC).", "the phases relaxed again in PBEsol, in our DFT code, with steps from PET-MAD (96 atoms): 83 s on 8 vCPUs (AMD EPYC).", "the phases relaxed again in LDA, in our DFT code, with steps from PET-MAD (96 atoms): 89 s on 8 vCPUs (Intel Xeon).", "HSE06 relaxations and responses to fields and strains, for 1 phase, in our DFT code (96 atoms): 9,092 s on 16 vCPUs (Intel Xeon)."]}